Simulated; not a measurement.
{"formula": "Nb4Fe5Zn", "space_group": "P4/mmm", "property": "magnetocrystalline anisotropy and orbital moments", "method": {"name": "r²SCAN with spin–orbit coupling, in the projected form, by second variation, summed by tetrahedra", "program": "dft", "known_error": "On 20 ferromagnetic metals in our tests, given their measured structures and orders, it had the measured easy direction for 16 and the anisotropy constant within a factor of two for 10, but another order can reverse its sign. r²SCAN has no unique form for spins that can tilt. On 60 random magnets with small cells, in the DFT code but with smearing, older PAW data and coarser k-meshes, the spin–orbit part in its multicollinear form, which we trust less, differed from the projected form's by a median of 21%, and had the other sign for 6. In the projected form, second variation came within 10% of self-consistent runs for 56 of the 58 of those that had both."}, "notes": ["The anisotropy is for 0 K, and includes the dipolar energy. We haven't tested the orbital moments against measurements.", "The remaining notes are on the crystal's structure and ground state.", "r²SCAN puts the magnetic metals Cr, Fe and Co too low in energy beside many of their compounds, so one that has been made can seem unstable, most of all where that element is among its competing phases.", "r²SCAN can give a metal moments that are too large, or that the real one lacks, and can choose the wrong order."], "caution": "The crystal's structure or ground state is in some doubt; see the notes after the results.", "structure": {"cell": {"a": 3.084, "c": 14.878}, "sites": [["Nb", "2g", 0, 0, 0.1036], ["Nb", "2g", 0, 0, 0.3119], ["Fe", "1c", 0.5, 0.5, 0], ["Fe", "2h", 0.5, 0.5, 0.2072], ["Fe", "2h", 0.5, 0.5, 0.4072], ["Zn", "1b", 0, 0, 0.5]], "relaxed_in": "r²SCAN", "starting_structure": "a guess, made by putting other elements into a known structure and scaling its cell"}, "values": {"anisotropy_constant_MJ_per_m3": 0.19, "anisotropy_energy_meV_per_magnetic_atom": 0.033, "easy_axis": "c", "direction_is_clear_of_the_k_point_error": true, "orbital_moments_μB": {"spins along c": {"Nb1": -0.011, "Nb2": -0.005, "Fe1": 0.036, "Fe2": 0.034, "Fe3": 0.049}, "spins along a": {"Nb1": -0.009, "Nb2": -0.004, "Fe1": 0.036, "Fe2": 0.033, "Fe3": 0.04}}}, "ground_state": {"method": "r²SCAN", "program": "dft", "energy_above_hull_meV_per_atom": 133, "magnetic_order": "antiferromagnetic", "kind_of_order_is_decided_in_this_method": false}, "notes_on_the_results": {"notes": ["In the calculated order, spins are opposed in all of the Fe3–Fe3 pairs at 2.76 Å and in all of the Fe2–Fe3 pairs at 2.98 Å. An element's sites are numbered as they come in the structure. The real crystal's pattern can be another.", "Spin–orbit coupling is added to the collinear state by second variation. In r²SCAN the spin moments within atomic spheres are Nb1 ±0.44, Nb2 ±0.13, Fe1 ±1.87, Fe2 ±1.81, Fe3 ±2.01 μB. The magnetic atoms are taken to be those of Fe1, Fe2 and Fe3.", "The easy axis is c. Spins at right angles to it, along a, cost 0.0333 meV per magnetic atom more, so K = 0.188 MJ/m³, to within about 0.041 from the k-points and how they are summed.", "In meV per magnetic atom, the energy along a less that along c is made of +0.072 from spin–orbit coupling in second variation with smearing, −0.010 from removing the smearing and −0.029 from the dipolar fields between the atoms (without a sample's shape). Half the change in each element's spin–orbit energy is Nb +0.045, Fe +0.038, Zn −0.012. That splits what two elements cause together equally between them, and would add up to the first part if second order were exact.", "Orbital moments are means over a site's atoms, projected on orthogonalised (Löwdin) atomic orbitals, in second variation, and positive where parallel to the atom's spin.", "The dipolar part is summed over the spin density of the run without spin–orbit coupling. It leaves out each atom's field on itself, taking an atom to be all the points that lie nearest to it. With touching spheres as the atoms, it would be −0.028 meV per magnetic atom, in place of −0.029.", "In its projected form, r²SCAN sees the spin density only along the direction that is being tested, so a tilt of the spins away from that direction has no exchange field.", "The finest k-mesh has 4,374 points. The directions' energies are summed on it by tetrahedra, which have no smearing but converge more slowly with the k-mesh. The density, the spin and orbital moments and the elements' shares have a Gaussian smearing of 0.1 eV. The PAW data and the cutoff, of 561 eV, are the defaults of the DFT code.", "The remaining notes are on the crystal's structure and ground state.", "The magnetic order is undecided, since the lowest states are too close to rank with confidence.", "Against the structure on which the magnetic orders were first compared, the lowest one's relaxation strains the crystal by up to 1.0% and shifts atoms by up to 0.11 Å."]}, "run_times": {"this_property": ["r²SCAN single point (20 atoms, 162 k-points, spin-polarised): 54 s on 8 vCPUs (Intel Xeon).", "NumPy and SciPy, dipolar sum over the spin density: 11 s on 8 vCPUs (Intel Xeon).", "r²SCAN single point with force-theorem magnetic anisotropy, continued from the converged state, 3 runs (20 atoms, 162 k-points, spin-polarised): from 3.1 min to 22 min (4,374-point k-mesh for the non-self-consistent bands) on 8 vCPUs (Intel Xeon), summing to 34 min.", "Together these used 4.7 vCPU-hours."]}}